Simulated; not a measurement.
{"formula": "PbIBr", "space_group": "Pnma", "property": "point defect", "of": {"defect": "Tm on Pb's site"}, "method": {"name": "r²SCAN+rVV10 supercell at one k-point, searched from several starting structures in PBEsol, corrected for its size, and set against HSE06's band edges, with the 4f electrons of Tm held in the core, as many as Tm³⁺ has", "program": "VASP 6.6.1, with our DFT code for the band edges and the permittivity, and pydefect 0.10.1 for the correction", "known_error": "This sort of defect wasn't checked systematically, but donors' levels deeper than 0.1 eV were 0.4 eV from measured ones on average, and anion vacancies' 0.6 eV; any level at which the 4f shell of Tm gains or loses an electron is missing, and so is any charge that needs one; formation energies were 0.5 eV off for Schottky and Frenkel pairs, nearly all in halides, and a like calculation of neutral oxygen vacancies was 0.8 eV off."}, "notes": ["Charges from +1 to −1 were calculated, in a supercell of 48 atoms whose images lie 12.4 Å apart. There, at one mean-value k-point, away from Γ, VASP relaxed twelve defect structures with PBEsol, and then, with r²SCAN+rVV10, the best at each charge that the defect held. A relaxation stops, often at its first step in the second functional, once it is predicted to gain under 4 meV more in the first or 8 meV in the second, and that gain is counted. One that runs out of steps may have up to 50 meV left. The size correction (after Kumagai and Oba) uses a static permittivity of 22 to 60 by axis.", "The competing phases have Tm only as trivalent, so a real phase with another valence could raise the defect's least cost.", "The 4f electrons of Tm are held in the core, so any band edge, level or trapping that they would bring is left out.", "This Tm has its usual valence at a charge of +1, so at −1 the last electrons may be trapped on the host's atoms beside it. Only the nearest neighbours are listed, so longer bonds may be left out. In such a compound of Pb, HSE06's gap may be too wide as well as too narrow, and the levels' depths err with it. The edges' error also passes into the formation energies of charged states, and of those with a shallow or localised carrier.", "The remaining notes are on the crystal's structure and ground state.", "Without spin–orbit coupling, the gap in r²SCAN+rVV10 of a halide of Tl or Pb is typically about 10% too narrow.", "With spin–orbit coupling a gap in r²SCAN+rVV10 is usually too narrow, so it needn't be nearer the real one than the gap without."], "caution": "Some of these results are doubtful; see the notes after them.", "values": {"host_band_gap_eV": 3.26, "stable_charges": [1, -1], "further_charges_may_be_stable": true, "transition_levels": [{"charges": "+1/-1", "above_valence_band_eV": 2.85, "below_conduction_band_eV": 0.41}], "formation_energy_with_fermi_level_at_valence_band_top_eV": {"+1": -1.04, "-1": 4.65}, "formation_energy_with_fermi_level_in_mid_gap_eV": 0.58, "growth_for_these_energies": {"favours_the_defect": "most", "chemical_potentials_from_elements_at_0_K_eV": {"Tm": -3.74, "Pb": 0.0}, "in_equilibrium_with": ["elemental Pb", "solid PbI₂ from the Materials Project", "solid TmBr₃ (structure by analogy)"]}}, "structure": {"cell": {"a": 8.664, "b": 4.443, "c": 10.485}, "sites": [["Pb", "4c", 0.1639, 0.25, 0.1546], ["I", "4c", 0.0004, 0.25, 0.6708], ["Br", "4c", 0.3428, 0.25, 0.4464]], "relaxed_in": "r²SCAN+rVV10", "starting_structure": "a calculated one from the Materials Project"}, "ground_state": {"method": "r²SCAN+rVV10", "program": "our DFT code", "energy_above_hull_meV_per_atom": 0, "magnetic_order": "none"}, "notes_on_the_results": {"notes": ["Aligned by the mean electrostatic potential, HSE06's valence-band top lies 0.30 eV below r²SCAN+rVV10's, and its conduction-band bottom 0.11 eV above r²SCAN+rVV10's, whose gap is 2.84 eV with the supercell's settings. These values leave out spin–orbit coupling, which narrows the ground state's gap by 0.75 eV. Unless it is said below, a deep level stays put while those edges move, so its depth changes by that edge's shift.", "The level (+1/−1) takes more than one electron at once, but there the charge 0 lies 0.02 eV higher with its electron self-trapped (and its self-interaction taken out), so near that a negative U isn't shown.", "At a charge of +1, it has 4 Br at 2.82 to 3.55 Å and 4 I at 3.06 to 3.39 Å, where Pb had 4 Br at 2.98 to 3.43 Å and 4 I at 3.21 to 3.66 Å. At a charge of −1, it has 3 Br at 2.79 to 2.83 Å and 4 I at 2.99 to 3.75 Å, where Pb had 4 Br at 2.98 to 3.43 Å and 4 I at 3.21 to 3.66 Å (of which 1 Br is now 3.93 Å away), and lies 0.3 Å off the site, and one I atom has moved 0.9 Å towards the defect's site.", "The following capture's numbers are only for information, and aren't settled, since one of its two states is never stable. At a charge of 0 the defect can capture a hole from the valence-band top, which frees 2.87 eV. The atoms then move, by 14.8 amu^½ Å in mass-weighted distance, and give 1.16 eV to phonons, so the emission peaks at 1.71 eV. Of that relaxation, 0.22 eV is the correction for the cell's size, mostly for the ions' polarisation beyond it. The motion and its forces are only those within the cell. By the forces that set off that motion, the phonons' mean energy is 9 meV, and so the Huang–Rhys factor is 136. That makes the band 0.23 eV wide at half its height in the cold, and 0.58 eV at 300 K. The two states' parabolas cross 0.63 eV up, which is the classical barrier to capture without light. Any error in HSE06's gap passes into these energies. This capture is at the level (+1/0), 2.87 eV above the valence-band top and 0.39 eV below the conduction-band bottom. That isn't among the levels above, since the state at a charge of 0 misses being stable by 0.02 eV where it comes nearest. In that state the electron traps itself. 42% of its orbital is on one Pb, with 15% on another Pb and 9% on one I nearby. The first Pb's 3 bonds to Br, of 2.92 to 3.10 Å, change by between −0.08 and +0.51 Å, and its 2 bonds to I, of 3.19 to 3.36 Å, lengthen by between 0.32 and 0.47 Å. The Pb moves 0.59 Å relative to those neighbours.", "With the Fermi level at the valence-band top, the formation energy is 1.82 eV at a charge of 0. By these runs that charge is never stable.", "Br₂ and I₂ are taken as no richer than at 1000 K and 1 bar, and all else is at 0 K. With the Fermi level less than 1.04 eV above the valence-band top its energy is below zero, so it would form until it had pushed the Fermi level back."]}, "run_times": {"this_property": ["Our DFT code, r²SCAN single point, 2 runs (12 atoms): 7 s (45 k-points) and 16 s (108 k-points) on 4 vCPUs (AMD EPYC).", "Our DFT code, r²SCAN single point with band energies, 3 runs (12 atoms): from 15 s (45 k-points, bands at 64 k-points) to 43 s (72 k-points, bands at 4 k-points) on 4 vCPUs, summing to 81 s.", "Our DFT code, r²SCAN single point with band energies (12 atoms, 45 k-points, bands at 27 k-points): 3 s on one H100 GPU.", "Our DFT code, HSE06 single point with band energies (12 atoms, 45 k-points, bands at 7 k-points): 3.0 min on 16 vCPUs (Intel Xeon).", "Our DFT code, r²SCAN DFPT Γ-point phonons, permittivity and Born charges with their ground state (12 atoms, 45 k-points, 84-point k-mesh for the density and further k-points of its own for the field's response): 6 s on one H100 GPU.", "Our DFT code, r²SCAN DFPT Γ-point phonons with their ground state (12 atoms, 96 k-points): 46 s on 16 vCPUs (AMD EPYC).", "pydefect, finite-size charge corrections, 19 runs: 2 to 3 s each on 4 vCPUs, summing to 45 s.", "Its runs, timed or not, include those on the perfect crystal, and any on an element, but not those behind its hull of competing phases."]}}